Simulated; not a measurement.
{"formula": "K5ScO4", "space_group": "Pmmn", "property": "effective masses", "method": {"name": "r²SCAN without spin–orbit coupling or phonons, as the bare bands' conductivity masses, averaged over each edge's carriers at 300 K", "program": "The DFT code and BoltzTraP2 26.3.1", "known_error": "We have no test on bands as narrow as its holes', whose masses depend strongly on the functional, and whose real carriers often hop as small polarons, while in our tests the electrons' masses of 12 semiconductors were 8% off HSE06's."}, "notes": ["A carrier's mass is the harmonic mean over directions.", "The distance to the next band is the least at one k-point, among the states within 0.1 eV of the edge.", "The remaining notes are on the crystal's structure and ground state.", "The gap in r²SCAN is typically 20 to 30% too narrow, by our tests."], "structure": {"origin_choice": 2, "cell": {"a": 8.004, "b": 8.34, "c": 6.2}, "sites": [["K", "2a", 0.25, 0.25, 0.1679], ["K", "8g", 0.0147, 0.5604, 0.2605], ["Sc", "2b", 0.25, 0.75, 0.7857], ["O", "4e", 0.25, 0.546, 0.9602], ["O", "4f", 0.5372, 0.25, 0.3856]], "relaxed_in": "r²SCAN", "starting_structure": "a calculated one from the Alexandria database"}, "values": {"electron_mass_mₑ": 0.56, "electron_masses_by_direction_mₑ": {"along b": 0.54, "along a": 0.56, "along c": 0.59}, "electron_density_of_states_mass_mₑ": 0.55, "effective_density_of_conduction_states_at_300_K_per_cm3": 1e+19, "conduction_bottom_at": "Γ", "distance_to_the_next_conduction_band_eV": 1.45, "hole_mass_mₑ": 7.3, "hole_masses_by_direction_mₑ": {"along a": 5.5, "along c": 6.4, "along b": 13}, "hole_density_of_states_mass_mₑ": 8.1, "effective_density_of_valence_states_at_300_K_per_cm3": 5.8e+20, "valence_top_at": "Γ", "distance_to_the_next_valence_band_eV": 0.0}, "ground_state": {"method": "r²SCAN", "program": "dft", "energy_above_hull_meV_per_atom": 14, "magnetic_order": "none"}, "notes_on_the_results": {"notes": ["The remaining notes are on the crystal's structure and ground state.", "The crystal lies 14 meV per atom above another structure of this formula, one built by analogy with a form of K₅FeO₄, in space group Pbca."]}, "run_times": {"this_property": ["r²SCAN single point with band energies, 5 runs (20 atoms, 24 k-points): from 6 s (bands at 35 k-points) to 55 s (bands at 320 k-points) on 16 vCPUs, summing to 2.3 min.", "BoltzTraP2, band interpolation and Boltzmann transport (20 atoms, 9 bands, 363 irreducible k-points): 5 s on 4 vCPUs (AMD EPYC).", "Together these used 37 vCPU-minutes."]}}